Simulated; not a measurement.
{"formula": "Mg2PtSn", "space_group": "Cmc2_1", "property": "band gap", "method": {"name": "HSE06, without phonons or spin–orbit coupling", "program": "dft", "known_error": "In our tests HSE06 closed several narrow gaps, of up to 0.3 eV, and an optical one of 0.75 eV. A zero can also be false where the real crystal has a lower symmetry."}, "values": {"band_gap_eV": 0.0, "band_gap_with_spin_orbit_eV": null}, "structure": {"cell": {"a": 4.249, "b": 9.332, "c": 8.068}, "sites": [["Mg", "4a", 0, 0.0602, 0], ["Mg", "4a", 0, 0.3476, 0.2002], ["Pt", "4a", 0, 0.2316, 0.5128], ["Sn", "4a", 0, 0.3565, 0.8164]], "relaxed_in": "r²SCAN", "starting_structure": "a guess, made by putting other elements into another crystal's structure, and relaxing or resizing it with learned potentials"}, "ground_state": {"method": "r²SCAN", "program": "dft", "energy_above_hull_meV_per_atom": 0, "band_gap_eV": 0.0, "band_gap_with_spin_orbit_eV": 0.0, "magnetic_order": "none"}, "notes_on_the_results": {"notes": ["HSE06 with spin–orbit coupling wasn't run, since so plain a metal would have no gap with it either."]}, "run_times": {"this_property": ["HSE06 single point with band energies (8 atoms, 108 k-points, bands at 9 k-points): 31 s on 16 vCPUs (AMD EPYC)."]}}